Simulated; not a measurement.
{"material": "amorphous Si₆₀N₄₀ at 2.467 g/cm³", "nominal_atomic_percent": {"N": 40.0, "Si": 60.0}, "how_its_cells_were_made": "Learned potentials (NEPs) cooled 6 melts of about 100 atoms (starting temperature 3400 to 3800 K) at 6.2 to 25 K/ps, at the stated density. Of several coolings of each, the amorphous one of lowest energy was annealed by the learned potential PET-MAD. The amorphous ones were 6 from NEP89. VASP, in r²SCAN+rVV10 without spin, then relaxed each glass's atoms at 0 K. Springs hindered gas molecules from forming while it was hot. The density is an input. So fast a quench leaves far more dangling bonds than a real film has, and the composition may really crystallise or unmix.", "cells": 6, "density": {"method": "It's an input.", "g_per_cm3": 2.47}, "pressure": {"method": "The static pressure at that density, in r²SCAN+rVV10 by our DFT code.", "known_error": "It was within 1.5 GPa of VASP's in 19 films. It depends on the quench, and isn't a prediction of a deposited film's stress.", "gpa": -5.4}, "thermal_conductivity": {"method": "Calculated by the harmonic theory of Allen and Feldman, in r²SCAN+rVV10 without spin, by our plane-wave PAW DFT code. That relaxed each cell's atoms again at its volume, to 0.003 eV/Å, and found its force constants by perturbation theory, at 500 eV and the k-point (¼, ¼, ¼). They were interpolated to 4×4×4 wavevectors, with the long-ranged forces of the Born charges. Those forces are left out in cells 1, 4, 5 and 6, where the filled and empty levels at that k-point, which may be a defect's, lie within 0.5 eV, and the levels there are smeared by 0.05 eV. A mode's diffusivity sums its couplings to the others by the heat flux, and we gave that sum's delta function a Gaussian's standard deviation of 1.4 meV, which is four spacings of the lower half of the modes. The modes have Bose–Einstein statistics, and the structure is frozen at every temperature. Anharmonicity, the long free paths of sound waves, any electrons' heat and a film's interfaces are left out.", "known_error": "It failed its check, and can read far too low. For 17 films of silicon nitride, silicon and carbon at room temperature, it gave a median 0.7 of the measured value, and 0.4 to 1.0 for eight in ten. It told them apart no better than one constant does. Hydrogenated silicon came out at a third of the measured value, and a bulk diamond-like carbon at under a tenth. Three carbon films read 0.8 to 1.5 at room temperature, and 0.4 to 0.9 at 100 K.", "numerical_tests": "In tests on ten networks' cells, more k-points moved the value at 300 K by 1% or less, and the Born charges' forces by up to 3%. Twice the atoms raised silicon's by 11%. VASP's force constants, with our own sum, agreed within about 1% in one cell.", "cautions": ["Some of these results are doubtful; see the notes after them."], "at_300_k_w_per_m_k": 0.912, "its_standard_error_over_the_cells": 0.02, "by_cell_at_300_k_w_per_m_k": {"1": 0.883, "2": 0.928, "3": 0.821, "4": 0.958, "5": 0.92, "6": 0.964}, "thermal_diffusivity_at_300_k_mm2_per_s": 0.512, "by_temperature_w_per_m_k": {"100 K": 0.425, "150 K": 0.626, "200 K": 0.76, "250 K": 0.85, "300 K": 0.912, "400 K": 0.989, "500 K": 1.03, "600 K": 1.06}, "notes_on_the_results": {"cautions": ["In every cell, halving or doubling the Gaussian changes the value at 100 K by 14 to 19%."]}}, "minimum_thermal_conductivity": {"method": "Cahill and Pohl's formula, for comparison, with the speeds of sound from Voigt's averages of VASP's r²SCAN+rVV10 elastic constants. For those a learned potential proposed how the ions follow a strain.", "known_error": "For 17 films, the value at 300 K was a median 0.75 of the measured one, and 0.55 to 1.5 for eight in ten. It told them apart no better than one constant does.", "longitudinal_and_transverse_speeds_km_per_s": [8.55, 5.16], "at_300_k_w_per_m_k": 1.3, "at_high_temperature_w_per_m_k": 1.7}, "thermodynamics": {"method": "Our harmonic sums over the same r²SCAN+rVV10 modes of our DFT code, at constant volume.", "known_error": "They weren't checked against measurements. They leave out anharmonicity, expansion, the glass transition and the configurational entropy.", "heat_capacity_j_per_g_k": {"100 K": 0.216, "150 K": 0.381, "200 K": 0.52, "250 K": 0.633, "300 K": 0.722, "400 K": 0.846, "500 K": 0.923, "600 K": 0.972}, "vibrational_entropy_at_300_k_j_per_k_and_mole_of_atoms": 13.6, "zero_point_energy_mev_per_atom": 90.4}, "vibrations": {"method": "Our sums over the same harmonic r²SCAN+rVV10 modes and Allen–Feldman diffusivities of our DFT code, with the cells pooled. A participation ratio is 1 where all atoms share a mode's energy equally.", "known_error": "They weren't checked against measurements. In four cells of various glasses, VASP's wavenumbers agreed within about 5 cm⁻¹ (root mean square). So small a cell describes the lowest band poorly, and overstates a localised mode's participation ratio.", "columns": ["per cent of the modes", "their mean diffusivity in mm²/s", "per cent of the conductivity at 300 K", "their mean participation ratio at Γ", "per cent of the infrared intensity at Γ, by the Born charges of cells 2 and 3"], "by_wavenumber_per_cm": {"0 to 100": [1.8, 2.317, 12.4, 0.13, 0.2], "100 to 200": [12.0, 0.775, 26.6, 0.37, 0.7], "200 to 300": [15.0, 0.627, 25.1, 0.48, 1.2], "300 to 400": [16.7, 0.493, 19.7, 0.48, 3.1], "400 to 500": [14.5, 0.298, 9.1, 0.4, 4.8], "500 to 600": [8.6, 0.231, 3.5, 0.31, 4.3], "600 to 700": [6.5, 0.152, 1.4, 0.22, 7.2], "700 to 800": [6.8, 0.065, 0.5, 0.12, 13.9], "800 to 900": [9.4, 0.123, 1.0, 0.17, 38.9], "900 to 1000": [6.5, 0.147, 0.7, 0.16, 19.6], "1000 to 1100": [1.9, 0.069, 0.1, 0.09, 4.4], "1100 to 1200": [0.2, 0.011, 0.0, 0.02, 0.7], "1200 to 1300": [0.1, 0.019, 0.0, 0.02, 1.1], "1300 to 1400": [0.1, 0.0, 0.0, 0.02, 0.0]}}, "run_times": ["r²SCAN+rVV10 relaxation, perturbation theory and Allen–Feldman sums in our DFT code, 4 runs (100 atoms): 598 to 694 s each on 16 vCPUs (AMD EPYC).", "r²SCAN+rVV10 relaxation, perturbation theory with a field and Allen–Feldman sums in our DFT code, 2 runs (100 atoms): 691 to 735 s each on 16 vCPUs (AMD EPYC)."]}